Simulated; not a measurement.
{"material": "Zr2PdH2", "space_group": "I4/mmm (139)", "method": "Plane-wave PAW DFT in our DFT code, on a perfect, fully ordered crystal, which may really be disordered, or stable only at another pressure or temperature. The main method, r²SCAN, relaxed it at 0 K within its space group, and searched its primitive cell for a lower electronic or magnetic state. Its Fermi surface is in r²SCAN, PBEsol, LAK (the meta-GGA of Lebeda, Aschebrock and Kümmel), HSE06 and r²SCAN with spin–orbit coupling, all from that structure and any moments, with no further search. Spin–orbit coupling is left out unless it's named. The interpolated bands were cut into sheets at a row of energies, for a thermal mean at 295 K, and Chambers's formula was summed over the electrons' semiclassical orbits on them, without magnetic breakdown. Except in any section on phonons, the scattering isn't calculated. Every state is assumed to have either the same mean free path λ or the same relaxation time, whose size then cancels from the weak-field Hall coefficient.", "definitions": "The Hall tensor R is that of E = (R B) × J, and is negative for electrons. Its mean is a third of its trace. The Hall density is 1/|eR|, from that mean, and counts the carriers only for a single round pocket. ρλ is the resistivity times an equal path, and its mean is that of the mean conductivity. The Hall mobility is the size of the mean R over the mean resistivity, so in an anisotropic metal it mixes directions. It's left out where the anisotropy is extreme, or puts it above the mobility for every choice of axes. The ballistic conductance is per area of the named plane. x lies along a, y in the plane of a and b, and z at right angles to both.", "tests": "Our tests, as shares of a Hall tensor's largest component (or of 0.5e-10 m³/C, if that is more), for assumed scattering: in the main method, finer meshes and sheets moved about 4,000 metals' tensors at 0 K by a median 0.3%, about one in 100 by over 10%, and the worst by 56%. Our own sum over the triangles stands in for the orbits where the usual sheets failed, where ρλ differs over tenfold between directions, or where the tensors at 0 and 295 K lie very far apart. In PBEsol, VASP with BoltzTraP2 repeated 131 cells of up to 8 atoms within a median 2.5% for equal paths and 5% for equal times, though a tenth were over about 20% off, and the worst 73%. The finer settings moved the mean transverse magnetoresistance at 100 T nm by a median 0.3% of itself and up to 20%, where it's over 0.001%. HSE06's k-mesh is twice as coarse as the others', and neither it nor the phonons' meshes were tested.", "lab_check": "Our Hall coefficients missed their lab check, which was fixed beforehand for equal paths. In 15 nonmagnetic compounds at room temperature, two of them silicides and none an aluminide, the main method's differed from the measured ones by a median 59%, with one sign wrong, and 5 of 14 elements' signs were wrong too. For equal times the compounds' differed by 57%, with no sign wrong. With the phonons' own scattering they differed by 39%, with no sign wrong, in the 14 that gave a value. Most of the measurements are of films or were read off figures, and three doubtful ones were left out. Other studies of three of our worst misses, which we looked for only afterwards, differ from those used by up to tenfold and lie nearer to ours, so these figures may overstate our errors up to twofold.", "series": ["Crystals in I4/mmm with 2 H, 1 Pd and 2 X in the primitive cell: Hall coefficients"], "doubts": ["Some of these results are doubtful; see the notes after them."], "with_the_phonons'_scattering": "Its phonons weren't calculated, so its stability is unchecked too.", "Hall_coefficient_at_295_K_for_assumed_scattering_1e-10_m3_C": {"r²SCAN": {"equal_mean_free_paths": {"field along a": -1.28, "field along c": 0.142, "mean": -0.808}, "equal_relaxation_times": {"field along a": -0.888, "field along c": 0.423, "mean": -0.451}}, "PBEsol": {"equal_mean_free_paths": {"field along a": -1.35, "field along c": 0.237, "mean": -0.819}, "equal_relaxation_times": {"field along a": -0.932, "field along c": 0.482, "mean": -0.46}}, "LAK": {"equal_mean_free_paths": {"field along a": -1.02, "field along c": 0.152, "mean": -0.632}, "equal_relaxation_times": {"field along a": -0.801, "field along c": 0.369, "mean": -0.411}}, "HSE06": {"equal_mean_free_paths": {"field along a": -1.19, "field along c": 0.285, "mean": -0.696}, "equal_relaxation_times": {"field along a": -0.808, "field along c": 0.556, "mean": -0.353}}, "r²SCAN with spin–orbit coupling": {"equal_mean_free_paths": {"field along a": -1.4, "field along c": 0.2, "mean": -0.868}, "equal_relaxation_times": {"field along a": -0.906, "field along c": 0.451, "mean": -0.454}}}, "its_mean_for_equal_paths": {"sign": "All 5 methods with a value have it negative, though they share that assumption.", "range_across_methods_1e-10_m3_C": 0.236, "as_percent_of_their_mean_size": 31.0}, "from_that_mean": {"r²SCAN": {"sign": "as of electrons", "Hall_density_1e22_per_cm3": 7.72, "Hall_density_per_atom": 0.998, "Hall_mobility_for_each_nm_of_path_cm2_V_s": 0.873}, "PBEsol": {"sign": "as of electrons", "Hall_density_1e22_per_cm3": 7.62, "Hall_density_per_atom": 0.985, "Hall_mobility_for_each_nm_of_path_cm2_V_s": 0.888}, "LAK": {"sign": "as of electrons", "Hall_density_1e22_per_cm3": 9.87, "Hall_density_per_atom": 1.28, "Hall_mobility_for_each_nm_of_path_cm2_V_s": 0.686}, "HSE06": {"sign": "as of electrons", "Hall_density_1e22_per_cm3": 8.97, "Hall_density_per_atom": 1.16, "Hall_mobility_for_each_nm_of_path_cm2_V_s": 0.736}, "r²SCAN with spin–orbit coupling": {"sign": "as of electrons", "Hall_density_1e22_per_cm3": 7.19, "Hall_density_per_atom": 0.93, "Hall_mobility_for_each_nm_of_path_cm2_V_s": 0.926}}, "by_band_in_r²SCAN_for_equal_paths": {"about": "The bands near the Fermi level, upwards in energy, but for those with next to no part. Two that a screw axis sticks together on a face of the zone count as one.", "bands": [{"percent_of_the_conductivity": 40.5, "part_of_the_mean_Hall_coefficient_1e-10_m3_C": 1.85}, {"percent_of_the_conductivity": 59.5, "part_of_the_mean_Hall_coefficient_1e-10_m3_C": -2.66}]}, "magnetoresistance": {"about": "The rise of the resistivity in a field, in % and to no finer than 0.001, for equal paths. It depends only on the field times the path. A mean is over fields and currents along x, y and z. These values have no lab check.", "transverse_mean": {"r²SCAN": {"100 T nm": 1.2, "1000 T nm": 38.0}, "PBEsol": {"100 T nm": 1.2, "1000 T nm": 39.0}, "LAK": {"100 T nm": 1.2, "1000 T nm": 38.0}, "HSE06": {"100 T nm": 1.2, "1000 T nm": 39.0}, "r²SCAN with spin–orbit coupling": {"100 T nm": 1.1, "1000 T nm": 38.0}}, "longitudinal_mean": {"r²SCAN": {"100 T nm": 0.52, "1000 T nm": 13.0}, "PBEsol": {"100 T nm": 0.56, "1000 T nm": 13.0}, "LAK": {"100 T nm": 0.5, "1000 T nm": 12.0}, "HSE06": {"100 T nm": 0.53, "1000 T nm": 13.0}, "r²SCAN with spin–orbit coupling": {"100 T nm": 0.44, "1000 T nm": 12.0}}, "in_r²SCAN_at_100_T_nm": {"field along x": {"current along x": 0.53, "current along y": 1.3, "current along z": 0.87}, "field along y": {"current along x": 1.3, "current along y": 0.53, "current along z": 0.87}, "field along z": {"current along x": 1.3, "current along y": 1.3, "current along z": 0.51}}}, "Fermi_surface": {"r²SCAN": {"rho_lambda_1e-16_ohm_m2": {"along a": 9.17, "along c": 9.45, "mean": 9.26}, "mean_speed_1e5_m_s": 4.53, "ballistic_conductance_1e15_S_m2": {"(001)": 0.745, "(100)": 0.778, "(110)": 0.8, "(101)": 0.791, "(111)": 0.81}}, "PBEsol": {"rho_lambda_1e-16_ohm_m2": {"along a": 9.17, "along c": 9.34, "mean": 9.22}, "mean_speed_1e5_m_s": 4.34, "ballistic_conductance_1e15_S_m2": {"(001)": 0.752, "(100)": 0.781, "(110)": 0.802, "(101)": 0.792, "(111)": 0.812}}, "LAK": {"rho_lambda_1e-16_ohm_m2": {"along a": 9.07, "along c": 9.5, "mean": 9.21}, "mean_speed_1e5_m_s": 4.53, "ballistic_conductance_1e15_S_m2": {"(001)": 0.745, "(100)": 0.786, "(110)": 0.806, "(101)": 0.8, "(111)": 0.816}}, "HSE06": {"rho_lambda_1e-16_ohm_m2": {"along a": 9.3, "along c": 9.78, "mean": 9.46}, "mean_speed_1e5_m_s": 5.08, "ballistic_conductance_1e15_S_m2": {"(001)": 0.722, "(100)": 0.766, "(110)": 0.782, "(101)": 0.781, "(111)": 0.794}}, "r²SCAN with spin–orbit coupling": {"rho_lambda_1e-16_ohm_m2": {"along a": 9.32, "along c": 9.47, "mean": 9.37}, "mean_speed_1e5_m_s": 4.47, "ballistic_conductance_1e15_S_m2": {"(001)": 0.742, "(100)": 0.769, "(110)": 0.788, "(101)": 0.781, "(111)": 0.798}}}, "at_0_K": {"Hall_coefficient_1e-10_m3_C": {"r²SCAN": {"equal_mean_free_paths": {"field along a": -1.81, "field along c": -0.658, "mean": -1.43}, "equal_relaxation_times": {"field along a": -0.968, "field along c": 0.262, "mean": -0.558}}}, "largest_change_of_a_component_with_finer_meshes_and_sheets_in_r²SCAN": {"equal_mean_free_paths": {"1e-10_m3_C": 0.003, "percent_of_the_largest_component": 0.1}, "equal_relaxation_times": {"1e-10_m3_C": 0.001, "percent_of_the_largest_component": 0.1}}}, "copper_calculated_likewise": {"Hall_coefficient_at_295_K_1e-10_m3_C": {"with_the_phonons'_scattering": {"r²SCAN": -0.399, "PBEsol": -0.389, "RPBE": -0.477}, "equal_mean_free_paths": {"r²SCAN": -0.357, "PBEsol": -0.358, "LAK": -0.35, "HSE06": -0.375}, "equal_relaxation_times": {"r²SCAN": -0.452, "PBEsol": -0.453, "LAK": -0.444, "HSE06": -0.472}}, "transverse_magnetoresistance_at_100_T_nm_percent": {"r²SCAN": 0.027, "PBEsol": 0.027, "LAK": 0.027, "HSE06": 0.028}}, "structure_in_r²SCAN": {"conventional_cell": {"lengths_A": [3.2199, 3.2199, 12.4647], "angles_deg": [90.0, 90.0, 90.0]}, "primitive_vectors_A": [[-1.6099, 1.6099, 6.2324], [1.6099, -1.6099, 6.2324], [1.6099, 1.6099, -6.2324]], "fractional_sites": [["Zr", 0.3574, 0.3574, 0.0], ["Zr", 0.6426, 0.6426, 0.0], ["Pd", 0.0, 0.0, 0.0], ["H", 0.75, 0.25, 0.5], ["H", 0.25, 0.75, 0.5]]}, "notes_on_the_results": {"doubts": ["In HSE06 the program warned of a possible lower state, with a gap or unpaired spins, though true metals can get that warning too. None was searched for.", "In r²SCAN its bands' parts of the mean Hall coefficient for equal paths nearly cancel, so unequal scattering could change even its sign."]}, "run_times": ["r²SCAN relaxation of the crystal, with a search for lower electronic states, in our DFT code (5 atoms): 893 s on 32 vCPUs (Intel Xeon).", "r²SCAN Fermi sheets at 295 K, with their orbits in a magnetic field, in our DFT code (5 atoms): 145 s on 16 vCPUs (AMD EPYC).", "r²SCAN Fermi sheets at 0 K, with their orbits in a magnetic field, in our DFT code, 2 runs (5 atoms): 20 to 160 s each on 16 vCPUs (AMD EPYC, Intel Xeon).", "PBEsol Fermi sheets at 295 K, with their orbits in a magnetic field, in our DFT code (5 atoms): 187 s on 16 vCPUs (Intel Xeon).", "LAK Fermi sheets at 295 K, with their orbits in a magnetic field, in our DFT code (5 atoms): 122 s on 16 vCPUs (AMD EPYC).", "HSE06 Fermi sheets at 295 K, with their orbits in a magnetic field, in our DFT code (5 atoms): 288 s on 16 vCPUs (Intel Xeon).", "r²SCAN with spin–orbit coupling Fermi sheets at 295 K, with their orbits in a magnetic field, in our DFT code (5 atoms): 302 s on 16 vCPUs (Intel Xeon)."]}